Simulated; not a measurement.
{"fragment": "CH3NC(CH2)N", "formula": "C3H5N2", "face": "η₂-CuAl(001)", "about": "Part of a network of reactions for the thermal atomic layer deposition of CuAl on itself. The slab was cut from the crystal at rev-vdW-DF2's lattice (a = 12.064, b = 4.085, c = 6.914 Å), and is 11.3 Å thick, with its lowest 70% of atoms held and Al and Cu outermost. That cell is monoclinic, with β = 124.9°. In rev-vdW-DF2 it had the lowest surface energy of 43 endings of 6 low-index faces that aren't polar, each in its smallest cell, at chemical potentials midway between those of the film's equilibria with its two neighbouring solids. In rev-vdW-DF2's tests of this slab with Cl, CO and an adatom, a finer k-mesh than the energies' moved an energy of adsorption by up to 0.02 eV (1.6%), a wider cell (where the site was the same) by 0.01 eV (1.1%), and more held layers by 0.05 eV (3.6%), where the percentages are of those energies' mean size. The film is taken to be this form of the crystal, though it may grow in another, or be amorphous.", "method": "Plane-wave PAW DFT. rev-vdW-DF2 made the structures and vibrations, from starts that learned potentials proposed, and r²SCAN+rVV10, optB88-vdW and RPBE are single points on those structures. optB88-vdW is close kin to rev-vdW-DF2, so their agreement shows little, and RPBE has no dispersion, so it binds large fragments too weakly. A star marks what is adsorbed. Each fragment is alone in its cell on a clean face, where a film that grows is crowded and rough. Energies are electronic, with no zero-point energy unless they say so. The slab is Al60Cu55, with its lowest 80 atoms held, in a cell of 1.23 nm² by 27.5 Å, with a dipole correction. Its k-mesh is 2×2 shifted for structures and 3×3 shifted for energies, which are extrapolated from a Gaussian smearing of 0.2 eV. Each energy had a search for lower electronic states. rev-vdW-DF2's also tested for a magnet, and the other methods have spin only where it found one. Free molecules and solids were relaxed in rev-vdW-DF2 too, in cells and meshes of their own, and each method has one cutoff for them and the slab. Atoms count as bonded within 1.22 times the sum of their covalent radii plus 0.1 Å, and hollows of different stacking aren't told apart. Wavenumbers are with the slab held still, so by the reduced mass the stretch of a bond to one of its atoms is too low, by up to about half where that atom is much the lighter.", "search": "The learned potential PET-MAD relaxed 112 starts, which were made by docking it at random sites. It then tried 96 changes to the lowest. Another learned potential relaxed 144 more starts. DFT relaxed 2 of the proposed structures.", "known_errors": ["Against 9 binding energies of H, O and small molecules on Ru, Rh and Ir, derived from measurements, the mean absolute error was 0.33 eV (29% of the mean size) in rev-vdW-DF2, 0.49 (43%) in r²SCAN+rVV10, 0.33 (29%) in optB88-vdW and 0.29 (25%) in RPBE. In rev-vdW-DF2, all of them were too strong. RPBE's error is mostly that of NH₃ and two alkanes, which it binds too weakly or not at all. In rev-vdW-DF2, 7 differences between them of over 0.2 eV (0.61 on average) were 25% off, and 100% had the right sign. So rev-vdW-DF2 missed our pass mark (0.2 eV and 25%, with differences under 50% off and 85% right in sign). Trends between faces are barely tested. No measured case had a halogen, a precursor or a large ligand, or was on Mo or a compound.", "A random 75 early fragments were searched again, about three times as hard and from another seed. In rev-vdW-DF2 that found a state over 0.1 eV lower (3% of a mean formation energy) in 6 of them, by at most 0.8 eV. The larger ones among them had had about 50 to 65 starts on PET-MAD, where later ones have 112."], "first_starts_that_became_something_else_on_PET-MAD": {"cyclo[C(NCH3)CH2N]*": 2, "CH3NCNCH2*": 1}, "formation_energy_eV": {"reaction": "3 CH4(g) + 2 NH3(g) → CH3NC(CH2)N* + 6.5 H2(g)", "rev-vdW-DF2": 2.05, "r²SCAN+rVV10": 2.52, "optB88-vdW": 1.8, "RPBE": 3.74, "range": "1.94 eV, 77% of their mean size (0.72 eV without RPBE)", "signs": "agree"}, "in_rev-vdW-DF2": {"bonded": "C to 1 Al; N to 1 Al and 1 Cu; N to 1 Al", "bonds_to_the_slab_Å": {"C1–Al(s)": [2.09], "N5–Al(s)": [1.84], "N5–Cu(s)": [2.01], "N6–Al(s)": [1.88]}, "own_bonds_Å": {"C1–C4": 1.46, "C4–N5": 1.34, "C4–N6": 1.37, "N6–C7": 1.46}, "bader_charge_e": -2.13, "bader_charges_e": {"C1": -0.54, "C4": 0.92, "N5": -1.51, "N6": -1.37, "C7": 0.33}, "work_function_eV": {"clean": 4.09, "with_it": 4.06}, "d_band_centre_of_the_bonded_atoms_when_clean_eV": -3.45, "largest_move_of_a_slab_atom_Å": 0.46, "poses_and_their_eV_above_it_on_the_structures_mesh": [["C to 1 Al; N to 1 Al and 1 Cu; N to 1 Al", 0.0], ["C to 1 Al; N to 1 Al and 1 Cu; N to 1 Al", 0.31]], "structure_Å": "C1 0.00 0.00 2.14; H2 0.79 0.19 2.87; H3 -0.91 0.57 2.37; C4 -0.25 -1.40 1.81; N5 -1.40 -1.77 1.25; N6 0.79 -2.30 1.84; C7 1.96 -2.02 2.67; H8 2.55 -1.15 2.31; H9 2.62 -2.90 2.65; H10 1.67 -1.83 3.71; Al(s) 0.64 0.62 0.25; Cu(s) -1.60 -3.34 0.01; Al(s) -2.66 -0.96 0.18; Al(s) 0.90 -3.17 0.18"}, "run_times": ["a search for a fragment's poses with the learned potential PET-MAD (125 atoms): 847 s on 16 vCPUs (Intel Xeon).", "relaxations with a learned potential, and not DFT (125 atoms): 31 s on one shared H100.", "rev-vdW-DF2 relaxation of a slab, 3 runs (115 to 125 atoms): 109 to 186 s each on 16 vCPUs (Intel Xeon).", "rev-vdW-DF2 single point on a slab, with a search for lower electronic states, 3 runs (115 to 125 atoms): 61 to 943 s each on 16 vCPUs (Intel Xeon).", "r²SCAN+rVV10 single point on a slab, with a search for lower electronic states, 2 runs (115 to 125 atoms): 171 to 445 s each on 16 vCPUs (AMD EPYC, Intel Xeon).", "optB88-vdW single point on a slab, with a search for lower electronic states, 2 runs (115 to 125 atoms): 266 to 281 s each on 16 vCPUs (Intel Xeon).", "RPBE single point on a slab, with a search for lower electronic states, 2 runs (115 to 125 atoms): 43 to 76 s each on 16 vCPUs (AMD EPYC, Intel Xeon).", "rev-vdW-DF2 force constants of an adsorbate by finite differences in the DFT code, 2 runs (125 atoms): 993 to 1,852 s each on 16 vCPUs (AMD EPYC, Intel Xeon)."]}